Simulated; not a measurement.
{"formula": "Rb2NiCo2S4", "space_group": "Fmmm", "property": "orbital make-up of the electronic states", "method": {"name": "r²SCAN, with Löwdin's projections of the states", "program": "our DFT code", "known_error": "In our tests on 61 crystals, our DFT code and VASP agreed within 0.05 eV on a centre and 1 point on a share nine times in ten, but another choice of orbitals often changes a share by 10 to 60% of itself, and typically moves a centre by 0.1 eV, or by 0.3 for an early metal's d and 0.7 for a metal's p."}, "notes": ["Our DFT code projects the states on free atoms' orbitals, made orthogonal by Löwdin's method, and our own script averages over energy, so counts and shares are approximate.", "A shell's centre is the mean energy of the middle 80% of its filled states, over all its element's atoms, and its marks are the means around their 10% and 90% points. Its count includes its share of the bonds, so a formally empty shell has one too.", "Energies are from the valence-band top, and states are counted down to −12 eV, or −17 for Rb 4p and S 3p. A shell may have gaps between its marks, so its centre is a mean and needn't be a level. Weight in a distant band can pull a mark far out, and the centre too.", "The shares of the highest filled and the lowest empty state are means over any states that are degenerate with them. Those within 0.3 eV can differ, since a flatter band nearby can outweigh that state.", "The rest of the states lies in shells that aren't named, such as most elements' outer s, or in no orbital, as between the atoms. Most metals' empty p shells aren't projected on, so their neighbours' counts and shares take in part of that weight.", "These states are calculated without spin–orbit coupling, which would split Rb 4p.", "The remaining notes are on the crystal's structure and ground state.", "r²SCAN's large moments can open a gap in a chalcogenide or pnictide of Fe, Co or Ni that is really a metal, as FeSe is, though a real gap may also be over twice as wide.", "r²SCAN can choose the wrong magnetic order, or give one to a crystal that really has none."], "values": {"filled_shells": {"Rb 4p": {"electrons_per_atom": 6.0, "centre_eV": -11.87, "lower_mark_eV": -12.1, "upper_mark_eV": -11.7}, "Ni 3d": {"electrons_per_atom": 8.7, "centre_eV": -1.92, "lower_mark_eV": -4.5, "upper_mark_eV": -0.7}, "Co 3d": {"electrons_per_atom": 7.7, "centre_eV": -1.92, "lower_mark_eV": -4.6, "upper_mark_eV": -0.5}, "S 3p": {"electrons_per_atom": 4.8, "centre_eV": -4.08, "lower_mark_eV": -6.0, "upper_mark_eV": -1.7}}, "shares_within_0.3_eV_of_the_valence_band_top_percent": {"Co 3d": 52, "Ni 3d": 29, "S 3p": 14, "the rest": 6}, "shares_within_0.3_eV_of_the_conduction_band_bottom_percent": {"Co 3d": 52, "S 3p": 30, "Ni 3d": 11, "the rest": 7}, "shares_of_the_highest_filled_state_percent": {"Co 3d": 55, "Ni 3d": 29, "S 3p": 12, "the rest": 4}, "shares_of_the_lowest_empty_state_percent": {"S 3p": 39, "Ni 3d": 33, "Co 3d": 15, "the rest": 14}}, "structure": {"cell": {"a": 5.77, "b": 9.896, "c": 14.026}, "sites": [["Rb", "8i", 0, 0, 0.3377], ["Ni", "4a", 0, 0, 0], ["Co", "8e", 0.25, 0.25, 0], ["S", "16m", 0, 0.1667, 0.1038]], "relaxed_in": "r²SCAN", "starting_structure": "a calculated one from the Open Quantum Materials Database"}, "ground_state": {"method": "r²SCAN", "program": "our DFT code", "energy_above_hull_meV_per_atom": 38, "magnetic_order": "antiferromagnetic"}, "notes_on_the_results": {"notes": ["The highest energy at which Rb 4p holds most of the states is −11.61 eV, and the next band begins 5.00 eV above that."]}, "run_times": {"this_property": ["Our DFT code, r²SCAN single point with density of states (18 atoms, 80 k-points, 490-point k-mesh for the density of states, spin-polarised): 2.6 min on 16 vCPUs (Intel Xeon)."]}}